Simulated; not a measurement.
{"step": "cyclo[CCH2CHCHCCHCHCH]* + O* → cyclo[CCHCHCHCCHCHCH]* + OH*", "face": "Rh(100)", "about": "Part of a network of reactions for the thermal atomic layer deposition of Rh on itself. The slab was cut from the crystal at rev-vdW-DF2's lattice (a = 3.811 Å), and is 7.6 Å thick, with its lowest 60% of atoms held. In rev-vdW-DF2 its surface energy is 14% above that of the lowest face that was tried, (111). In rev-vdW-DF2's tests of this slab with Cl, CO and an adatom, a finer k-mesh than the energies' moved an energy of adsorption by up to 0.01 eV (0.6%), a wider cell (where the site was the same) by 0.007 eV (0.4%), and more held layers by 0.02 eV (1.1%), where the percentages are of those energies' mean size.", "method": "Plane-wave PAW DFT in our DFT code. rev-vdW-DF2 made the structures and vibrations, from starts that learned potentials proposed, and r²SCAN+rVV10, optB88-vdW and RPBE are single points on those structures. optB88-vdW is close kin to rev-vdW-DF2, so their agreement shows little, and RPBE has no dispersion, so it binds large fragments too weakly. A star marks what is adsorbed. Each fragment is alone in its cell on a clean face, where a film that grows is crowded and rough. Energies are electronic, with no zero-point energy unless they say so. The slab is Rh80, with its lowest 48 atoms held, in a cell of 1.16 nm² by 25 Å, with a dipole correction. Its k-mesh is 2×2 shifted for structures and 3×3 for energies, which are extrapolated from a Gaussian smearing of 0.2 eV. Each energy had a search for lower electronic states. rev-vdW-DF2's also tested for a magnet, and the other methods have spin only where it found one. Wavenumbers are with the slab held still, so by the reduced mass the stretch of a bond to one of its atoms is too low, by up to about half where that atom is much the lighter. Reactants and products are each at their lowest found, and apart, from runs that aren't among those timed here. Atoms count as bonded within 1.22 times the sum of their covalent radii plus 0.1 Å, and hollows of different stacking aren't told apart.", "search": "The learned potential PET-MAD began 18 scans and 40 guesses with the bonds half made, and refined the lowest, which it also tried at 24 other places. Another learned potential climbed from 32 copies of the lowest tops. DFT tried 3 of the lowest paths, and a lower one may exist. Moves between sites and conformers are taken to be faster than the step. One calculator jumped between all these structures, which is the likely cause of any warning on its trajectory's energy.", "known_errors": ["Against 15 barriers of small molecules on Ru, Rh, Ir and NiAl, derived from measurements (three are those of functionals that match molecular beams, one of them RPBE), the mean absolute error was 0.41 eV (46% of the mean size) in rev-vdW-DF2, 0.50 (55%) in r²SCAN+rVV10, 0.35 (39%) in optB88-vdW and 0.16 (18%) in RPBE. On average rev-vdW-DF2 put the 7 from the gas 0.56 eV (77%) too low, the 5 splittings on the surface 0.29 eV (31%) too low and the 3 recombinations 0.28 eV (22%) too high. In rev-vdW-DF2, 29 differences between them of over 0.2 eV (0.87 on average) were 58% off, and 86% had the right sign. So rev-vdW-DF2 missed our pass mark (0.2 eV and 25%, with differences under 50% off and 85% right in sign). RPBE met it. Trends between faces are barely tested. No measured case had a halogen, a precursor or a large ligand, or was on Mo or a silicide.", "A random 162 steps were searched again on PET-MAD alone, about three times as hard and from another seed. In rev-vdW-DF2 its top was over 0.1 eV lower (about 14% of a typical barrier) in 24, and that much higher in 11. Only 10 of the lower ones were converged saddles that lead to the products, and those were at most 0.5 eV lower.", "As a test of the program alone, VASP made r²SCAN+rVV10 single points on the same structures for 1099 steps of smaller fragments without spin. Its barriers differed from our DFT code's by a mean 0.004 eV (0.6% of their mean size), and by at most 0.03."], "outcome": "The top is a saddle that was converged on DFT's forces, with a negative curvature along its mode. DFT relaxations from its two sides gave the structures before and after it. Those could stop at 0.05 eV/Å, so either may be a shelf and no true minimum.", "top_above_the_reactants_eV": {"rev-vdW-DF2": 0.97, "r²SCAN+rVV10": 1.12, "optB88-vdW": 0.94, "RPBE": 0.86, "range": "0.26 eV, 27% of their mean size (0.18 eV without RPBE)"}, "reaction_energy_eV": {"rev-vdW-DF2": -0.17, "r²SCAN+rVV10": -0.18, "optB88-vdW": -0.14, "RPBE": -0.23, "range": "0.09 eV, 50% of their mean size (0.04 eV without RPBE)", "signs": "agree"}, "rates": {"about": "By transition-state theory, at kT/h over the highest in free energy of the top and the two sides, with no tunnelling, diffusion or count of equivalent paths. Where two fragments meet, a constant is per site, and is to be multiplied by both coverages. The adsorbate's atoms vibrate harmonically on a rigid slab, with imaginary modes and those under 50 cm⁻¹ raised to that, which understates the entropy of what is loosely bound.", "°C": [200, 300, 400], "forward": {"rev-vdW-DF2_zero_point_change_to_the_top_eV": -0.14, "rev-vdW-DF2_prefactor_over_the_top_at_300_°C_per_s": "8.8e+12", "log10_rate_constant_per_s": {"rev-vdW-DF2": [4.1, 5.7, 6.8], "r²SCAN+rVV10": [2.5, 4.3, 5.7], "optB88-vdW": [4.4, 5.9, 7.0], "RPBE": [5.2, 6.6, 7.6], "range": [2.7, 2.3, 1.9], "range_without_RPBE": [1.9, 1.6, 1.3]}}, "backward": {"rev-vdW-DF2_zero_point_change_to_the_top_eV": -0.15, "rev-vdW-DF2_prefactor_over_the_top_at_300_°C_per_s": "9.9e+12", "log10_rate_constant_per_s": {"rev-vdW-DF2": [2.4, 4.3, 5.6], "r²SCAN+rVV10": [0.7, 2.9, 4.4], "optB88-vdW": [3.0, 4.8, 6.1], "RPBE": [3.0, 4.8, 6.0], "range": [2.3, 1.9, 1.7], "range_without_RPBE": [2.3, 1.9, 1.7]}}}, "in_rev-vdW-DF2": {"apart": {"cyclo[CCH2CHCHCCHCHCH]*": "C to 2 Rh (×2); C to 1 Rh (×5)", "O*": "O to 4 Rh", "cyclo[CCHCHCHCCHCHCH]*": "C to 2 Rh (×2); C to 1 Rh (×6)", "OH*": "O to 2 Rh"}, "along_the_path": {"before": {"eV_against_the_top_on_the_structures_mesh": -0.54, "parting_C9–H11_Å": 1.1, "forming_H11–O16_Å": 2.19, "bonded": "C to 2 Rh (×4); C to 1 Rh; O to 2 Rh"}, "top": {"eV_against_the_top_on_the_structures_mesh": 0.0, "parting_C9–H11_Å": 1.38, "forming_H11–O16_Å": 1.22, "bonded": "C to 2 Rh (×4); C to 1 Rh; O to 2 Rh"}, "after": {"eV_against_the_top_on_the_structures_mesh": -0.71, "parting_C9–H11_Å": 2.25, "forming_H11–O16_Å": 0.99, "bonded": "C to 2 Rh (×3); C to 1 Rh (×3); O to 2 Rh"}}, "at_the_top": {"bonds_to_the_slab_Å": {"C1–Rh(s)": [2.03, 2.06], "C2–Rh(s)": [2.29, 2.44], "C4–Rh(s)": [2.09], "C6–Rh(s)": [2.35, 2.46], "C8–Rh(s)": [2.05, 2.06], "O16–Rh(s)": [1.97, 1.99]}, "own_bonds_Å": {"C1–C2": 1.48, "C2–C4": 1.45, "C4–C6": 1.45, "C6–C8": 1.48, "C8–C9": 1.49, "C9–H11": 1.38, "C9–C12": 1.44, "C1–C14": 1.47, "C12–C14": 1.37, "H11–O16": 1.22}, "bader_charge_e": -0.99, "bader_charges_e": {"C1": -0.17, "C2": -0.12, "C4": -0.08, "C6": -0.12, "C8": -0.17, "C9": -0.12, "C12": -0.01, "C14": -0.04, "O16": -0.84}, "work_function_eV": {"clean": 5.37, "with_it": 4.54}, "d_band_centre_of_the_bonded_atoms_when_clean_eV": -1.69, "largest_move_of_a_slab_atom_Å": 0.12, "wavenumbers_cm-1": "1288i 127 139 158 174 231 293 329 355 366 374 386 435 459 488 511 594 635 649 687 732 767 822 843 884 904 923 933 956 1033 1039 1096 1112 1155 1164 1231 1250 1285 1292 1336 1352 1469 2867 2888 2972 3035 3055 3060", "structure_Å": "C1 0.00 0.00 1.57; C2 1.45 0.12 1.83; H3 1.96 -0.75 2.30; C4 2.05 1.40 2.17; H5 3.00 1.42 2.72; C6 1.39 2.66 1.87; H7 1.86 3.54 2.34; C8 -0.06 2.72 1.59; C9 -1.00 2.58 2.75; H10 -0.97 3.41 3.48; H11 -2.23 2.75 2.16; C12 -1.27 1.28 3.30; H13 -1.88 1.24 4.20; C14 -0.92 0.08 2.71; H15 -1.28 -0.85 3.15; O16 -3.24 2.76 1.47; Rh(s) -0.52 1.36 0.11; Rh(s) -0.52 -1.28 0.09; Rh(s) 2.23 1.38 0.08; Rh(s) 2.17 -1.35 0.03; Rh(s) 2.15 4.10 0.03; Rh(s) -0.51 4.03 0.09; Rh(s) -3.23 1.33 0.09; Rh(s) -3.24 4.15 0.08"}}, "run_times": ["a search for a fragment's poses with the learned potential PET-MAD (95 atoms): 1,078 s on 16 vCPUs (Intel Xeon).", "a search for a step's saddles with the learned potential PET-MAD (96 atoms): 1,613 s on 16 vCPUs (Intel Xeon).", "rev-vdW-DF2 search for a saddle and its ends in our DFT code, with the learned potential PET-MAD choosing the steps, 2 runs (96 atoms): 739 to 932 s each on 16 vCPUs (AMD EPYC, Intel Xeon).", "rev-vdW-DF2 relaxation of a slab in our DFT code (80 atoms): 67 s on 16 vCPUs (Intel Xeon).", "rev-vdW-DF2 single point on a slab in our DFT code, with a search for lower electronic states, 3 runs (80 to 96 atoms): 36 to 567 s each on 16 vCPUs (AMD EPYC, Intel Xeon).", "r²SCAN+rVV10 single point on a slab in our DFT code, with a search for lower electronic states, 2 runs (80 to 96 atoms): 157 to 181 s each on 16 vCPUs (AMD EPYC).", "optB88-vdW single point on a slab in our DFT code, with a search for lower electronic states, 2 runs (80 to 96 atoms): 129 to 265 s each on 16 vCPUs (Intel Xeon).", "RPBE single point on a slab in our DFT code, with a search for lower electronic states, 2 runs (80 to 96 atoms): 153 to 175 s each on 16 vCPUs (Intel Xeon).", "searches for saddles and their ends with a learned potential, and not DFT (96 atoms): 26 s on one shared H100.", "rev-vdW-DF2 force constants of an adsorbate by finite differences in our DFT code, 3 runs (96 atoms): 723 to 1,523 s each on 16 vCPUs (AMD EPYC, Intel Xeon)."]}